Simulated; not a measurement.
{"material": "bilayer Bi₂TeSe₂", "family": "van der Waals bilayers", "design": {"layer": "Bi2TeSe2"}, "joint": "bilayer Bi₂TeSe₂", "method": "Two layers in vacuum, at 0 K, with their atoms and lattice relaxed in r²SCAN+rVV10 (PAW, 500 eV, and 700 eV for the lattice). They are also pressed up to 1.2 Å closer and relaxed again, and the lower minimum is kept. Stiffnesses are those between the layers' centres of mass, with each plane of atoms free to move as a whole, and that for shear is the mean of two directions. The parted layers keep the joint's lattice. Where a crystal has two unlike gaps that alternate, only one is calculated. Band gaps are found on a k-mesh, where any spin–orbit shift is r²SCAN's, and any shift to HSE06 is interpolated from a mesh that may be coarser. Energies and forces have no spin–orbit coupling or dipole correction. No other stacking, magnetic order or charge-density wave is sought.", "check_against_measurements": {"summary": "Against the shear modes of few-layer graphene, hBN and 18 stacks of chalcogenides, measured by Raman scattering or pump and probe, the mean shear stiffness was 38% off in a change between two of them, and it met the check's bar only without Bi₂Te₃ (Zhao et al., 2014), which had been set aside beforehand. It was too low in every case, and by 26 to 62% in the tellurides, among them MnBi₂Te₄ (Bartram et al., 2022), the only magnet or ternary, and one crystal's softer direction was threefold off (Froehlicher et al., 2017). Against breathing modes the normal stiffness was too low in 17 of 20 crystals, and most of its error is from Bi₂Te₃ and MnBi₂Te₄, whose measurements others contradict. The gap was 0.15 Å wider on average than 26 bulk crystals' (Crystallography Open Database), or 0.08 Å without the four whose outermost atoms are pnictogens. The work of separation missed its bar, and at 0.19 J/m² off in a change did no better than predicting none.", "properties": {"shear stiffness": {"bar": "met", "least_change_taken_as_resolved": "40%"}, "normal stiffness": {"bar": "missed, with an error in a change of 76% on all 20 crystals, against a bar of 28%, and 104% for predicting no change", "least_change_taken_as_resolved": "80%"}, "gap between the layers": {"bar": "missed, with an error in a change of 0.33 Å, against a bar of 0.15, and 0.64 for predicting no change", "least_change_taken_as_resolved": "0.35 Å"}}, "failed": {"work of separation": "an error in a change of 0.19 J/m², against a bar of 0.10 and 0.19 for predicting no change"}}, "start": "The layers began as they lie in a library's structure of the crystal, which a learned potential had relaxed. Their gap began at 3.27 Å. Once relaxed, they were pressed 1.2 Å closer and relaxed again, which led to the same energy, within 0.002 J/m².", "spins": "The calculation has no spin polarisation.", "k_mesh": [15, 15], "values": {"normal_stiffness_GPa_per_nm": 37.9, "breathing_mode_per_cm": 16.8, "breathing_mode_share_of_rigid_motion": 0.99, "shear_stiffness_GPa_per_nm": 19.0, "shear_modes_per_cm": [11.9, 11.9], "gap_between_outermost_nuclei_angstrom": 2.721, "nearest_atoms": "Se–Se", "nearest_distance_angstrom": 3.65, "work_of_separation_J_per_m2": 0.297, "rigid_pull_angstrom_and_J_per_m2": [[-0.3505, 0.0347], [-0.1705, 0.0071], [0.0095, 0.0], [0.1895, 0.0066], [0.3695, 0.0216], [0.5495, 0.0416], [0.7295, 0.0637], [0.9095, 0.0864], [1.0895, 0.1083]], "one_layer_as_it_lies_in_the_joint": {"method": "HSE06 plus r²SCAN's spin–orbit shift", "band_gap_eV": 0.75}, "bilayer": {"method": "HSE06 plus r²SCAN's spin–orbit shift", "band_gap_eV": 0.44}}, "structure_before_relaxing": {"lattice_angstrom": [[4.2771, 0.0, 0.0], [-2.1385, 3.704, 0.0], [0.0, 0.0, 32.4]], "symbols": ["Bi", "Se", "Te", "Bi", "Se", "Bi", "Se", "Te", "Bi", "Se"], "positions_angstrom": [[0.0, 0.0, 13.05], [0.0, 2.469, 14.567], [2.139, 1.235, 10.917], [0.0, 2.469, 8.784], [0.0, 0.0, 7.268], [2.139, 1.235, 23.616], [0.0, 0.0, 25.132], [0.0, 2.469, 21.483], [0.0, 0.0, 19.35], [2.139, 1.235, 17.833]], "layer": [0, 0, 0, 0, 0, 1, 1, 1, 1, 1]}, "structure": {"lattice_angstrom": [[4.2256, 0.0, 0.0], [-2.1128, 3.6595, 0.0], [0.0, 0.0, 32.4]], "symbols": ["Bi", "Se", "Te", "Bi", "Se", "Bi", "Se", "Te", "Bi", "Se"], "positions_angstrom": [[0.0, 0.0, 13.329], [0.0, 2.44, 14.835], [2.113, 1.22, 11.206], [0.0, 2.44, 9.079], [0.0, 0.0, 7.579], [2.113, 1.22, 23.312], [0.0, 0.0, 24.812], [0.0, 2.44, 21.185], [0.0, 0.0, 19.061], [2.113, 1.22, 17.556]], "layer": [0, 0, 0, 0, 0, 1, 1, 1, 1, 1]}, "run_times": ["r²SCAN+rVV10 relaxation of the lattice in the DFT code, 2 runs (10 atoms): 142 to 763 s each on 16 vCPUs (Intel Xeon).", "r²SCAN+rVV10 relaxation (10 atoms): 9 s on 16 vCPUs (AMD EPYC).", "r²SCAN+rVV10 relaxation, 2 runs (5 atoms): 74 to 75 s each on 4 vCPUs (AMD EPYC).", "r²SCAN+rVV10 single points, 6 runs (10 atoms): 82 to 709 s each on 16 vCPUs (AMD EPYC, Intel Xeon).", "r²SCAN+rVV10 band edges, 4 runs (5 to 10 atoms): 7 to 17 s each on 16 vCPUs (AMD EPYC, Intel Xeon).", "r²SCAN spin–orbit band edges, 2 runs (5 to 10 atoms): 31 to 52 s each on 16 vCPUs (AMD EPYC).", "HSE06 band edges, 2 runs (5 to 10 atoms): 28 to 62 s each on 16 vCPUs (AMD EPYC)."]}